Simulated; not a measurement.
{"reaction": "ZnH(nPr) → ZnH2 + propene", "what": "β-Hydride elimination from nPr in hydrido(propyl)zinc, in the gas", "ligands": {"nPr": "propyl"}, "about": "Each species is calculated as one uncharged molecule in vacuum, in its lowest form found, whatever its form in a real solid, liquid or vapour. Molecules are chosen to fill series, and some have never been made.", "series": ["β-Hydride elimination from nPr in MH(nPr), in the gas", "β-Hydride elimination from X in ZnHX, in the gas", "β-Hydride elimination from nPr in Zn(nPr)Z, in the gas"], "method": {"program": "The DFT code, in Gaussian basis sets, with all electrons and scalar relativity (X2C).", "structures": "Shapes, conformers and spins were searched with the learned potential OrbMol-v2. The lowest few of each spin were then relaxed in PBE0-D3(BJ), which also gave the harmonic vibrations. That used x2c-TZVPPall on C and H, and the energies' basis on other atoms.", "energies": "Single points on those structures, each with a search for lower electronic states, in x2c-TZVPPall (quadruple zeta from K on) with added diffuse functions, and with no counterpoise correction. Open shells are unrestricted, and so is a singlet where that lowers it. Each species has the spin that is lowest in ωB97M-V, which is the main method. ωB97M(2) is a double hybrid.", "CCSD(T)": "On restricted Hartree–Fock orbitals, in x2c-TZVPPall, plus MP2's change on going to x2c-QZVPPall with added diffuse functions. Hf to Hg instead have cc-pwCVTZ-PP and cc-pwCVQZ-PP, with core potentials. The valence is correlated, with any shells just under it, and the rest is frozen. It isn't extrapolated to a complete basis.", "thermal_terms": "An ideal gas at 1 bar, of rigid rotors with PBE0-D3(BJ)'s unscaled harmonic vibrations. The entropy of modes under about 100 cm⁻¹ is damped by Grimme's formula. Only one conformer counts, so entropies and free energies of floppy molecules are rough. All the methods share these terms, and the spin–orbit shift.", "charges_and_bond_orders": "Intrinsic charges and spin populations come from the DFT code's own form of intrinsic atomic orbitals, and bond orders are Wiberg–Mayer indices in similar orbitals.", "spin_orbit_coupling": "Only degenerate radicals' first-order lowering is counted, from their PBE0 orbitals, or for a free atom from the DFT code's built-in PBE atom."}, "check_against_measurements": "This kind of step is unchecked, as the check had no such case. On 16 measured enthalpies of reductive elimination (of H2, CH4, SiH4 or a halogen, mostly from groups 13 and 14), ωB97M-V is off by a mean of 11 kJ/mol (3.7%), and passes the marks that were set beforehand.", "check_of_the_search": "Of 139 random reactions that were searched again, with 2.5 times the effort and other random starts, 0 of 263 species and 2 of 32 saddles came out over 4 kJ/mol lower. The largest fall in a barrier was 41 kJ/mol (13%). The reaction enthalpies moved by a mean of 0.1 kJ/mol (0.04%). That leaves out 1 whose repeat hadn't ended.", "products_less_reactants": {"enthalpy_at_298_K_kJ_per_mol": {"ωB97M-V": 91.6, "PBE0-D3(BJ)": 104.8, "r²SCAN-D4": 97.7, "ωB97M(2)": 97.4, "CCSD(T)": 102.4}, "agreement": "The 5 values agree on its sign. They span 13 kJ/mol, or 14% of ωB97M-V's.", "its_parts_kJ_per_mol": {"ωB97M-V electronic energy": 107.6, "spin–orbit shift": 0.0, "PBE0-D3(BJ) zero-point energy": -19.9, "heating to 298 K": 3.9}, "PBE0-D3(BJ)_entropy_at_298_K_J_per_mol_K": 133, "ωB97M-V_Gibbs_energy_at_1_bar_kJ_per_mol": {"298 K": 52, "500 K": 24, "700 K": -3}, "D3(BJ)_dispersion's_part_of_PBE0's_value_kJ_per_mol": 7.2}, "barrier": {"path": "One step, in the reactant's spin, in which a hydrogen moves from the ligand's β carbon to the centre, through a four-membered ring. No other mechanism was searched, and one may be faster.", "search": "It's the lowest found in 16 tries with the learned potential OrbMol-v2, refined in PBE0-D3(BJ). It was followed downhill to both sides in PBE0-D3(BJ) too.", "check_against_measurements": "This reaction counts as unchecked, as the check had too few cases like it. A check on 9 measured activation energies (of β-hydride elimination from alkyls of B, Al and Ga, and of the decay of SiH4, Si2H6 and GeH4) missed its marks, as only 5 gave a saddle in PBE0. With ωB97M-V added for such saddles, 9 of the same cases give one, and ωB97M-V is off by a mean of 10 kJ/mol (6.3%), and most on Si2H6, whose saddle lies under its products. Its changes between like molecules are 83% off, and too few are clear for a verdict.", "from_the_separate_reactants_to_the_saddle_without_tunnelling": {"enthalpy_at_298_K_kJ_per_mol": {"ωB97M-V": 175.1, "PBE0-D3(BJ)": 171.2, "r²SCAN-D4": 156.2, "ωB97M(2)": 176.4, "CCSD(T)": 173.3}, "agreement": "The 5 values agree on its sign. They span 20 kJ/mol, or 12% of ωB97M-V's.", "its_parts_kJ_per_mol": {"ωB97M-V electronic energy": 190.8, "spin–orbit shift": 0.0, "PBE0-D3(BJ) zero-point energy": -14.9, "heating to 298 K": -0.8}, "PBE0-D3(BJ)_entropy_at_298_K_J_per_mol_K": -9, "ωB97M-V_Gibbs_energy_at_1_bar_kJ_per_mol": {"298 K": 178, "500 K": 179, "700 K": 180}, "D3(BJ)_dispersion's_part_of_PBE0's_value_kJ_per_mol": -0.7}, "saddle_in_PBE0-D3(BJ)": {"imaginary_wavenumber_cm⁻¹": 813, "breaking": [{"bond": "C–H", "length_Å": 1.677, "order": 0.41}, {"bond": "Zn–C", "length_Å": 2.082, "order": 0.2}], "forming": [{"bond": "Zn–H", "length_Å": 1.658, "order": 0.16}], "moving_hydrogen's_intrinsic_charge_e": -0.41, "centre's_intrinsic_charge_e": 1.26, "atoms_Å": "Zn 0.000 0.000 0.000; H -0.462 -0.228 -1.420; C 1.819 1.270 2.289; C 0.625 0.392 2.054; C -0.634 0.961 1.735; H 2.755 0.714 2.251; H 1.715 1.724 3.279; H 1.866 2.081 1.561; H 0.615 -0.523 2.638; H 1.358 -0.480 0.822; H -1.538 0.486 2.095; H -0.689 2.027 1.550"}}, "rates": {"method": "Transition-state theory for this one path, with no tunnelling or recrossing. It's capped where the step or its reverse would outrun the collisions of hard spheres 5 Å across. It's the forward rate alone, in the high-pressure limit, so a small molecule at a reactor's pressure can be far slower, and a surface far faster. The rates aren't checked against measurements, and an error of 10 kJ/mol changes one 8-fold at 300 °C. The methods share their entropies, whose error can be tenfold too, and isn't in the spread.", "200 °C": {"log10_of_the_rate_per_s": {"ωB97M-V": -6.7, "PBE0-D3(BJ)": -6.3, "r²SCAN-D4": -4.7, "ωB97M(2)": -6.9, "CCSD(T)": -6.5}, "spread_across_methods_in_powers_of_ten": 2.2, "in_ωB97M-V": {"set_by": "the saddle", "ΔH_kJ_per_mol": 175, "log10_of_the_prefactor_of_exp(−ΔH/RT)_per_s": 12.6}}, "300 °C": {"log10_of_the_rate_per_s": {"ωB97M-V": -3.3, "PBE0-D3(BJ)": -2.9, "r²SCAN-D4": -1.5, "ωB97M(2)": -3.4, "CCSD(T)": -3.1}, "spread_across_methods_in_powers_of_ten": 1.8, "in_ωB97M-V": {"set_by": "the saddle", "ΔH_kJ_per_mol": 175, "log10_of_the_prefactor_of_exp(−ΔH/RT)_per_s": 12.7}}, "400 °C": {"log10_of_the_rate_per_s": {"ωB97M-V": -0.8, "PBE0-D3(BJ)": -0.5, "r²SCAN-D4": 0.7, "ωB97M(2)": -0.9, "CCSD(T)": -0.7}, "spread_across_methods_in_powers_of_ten": 1.6, "in_ωB97M-V": {"set_by": "the saddle", "ΔH_kJ_per_mol": 175, "log10_of_the_prefactor_of_exp(−ΔH/RT)_per_s": 12.8}}}, "species": [{"species": "ZnH(nPr)", "name": "hydrido(propyl)zinc", "formula": "C3H8Zn", "spin": "singlet", "starts_relaxed": {"by the learned potential": 32, "by DFT, until clearly higher": 2}, "in_PBE0-D3(BJ)": {"bonds_to_the_centre": [{"ligand": "H", "count": 1, "distances_Å": {"Zn–H": 1.53}, "bond_order": 0.54, "relaxed_force_constant_N_per_m": 216, "ligand's_intrinsic_charge_e": -0.52}, {"ligand": "nPr", "count": 1, "distances_Å": {"Zn–C": 1.942}, "bond_order": 0.51, "relaxed_force_constant_N_per_m": 217, "ligand's_intrinsic_charge_e": -0.56}], "angles_degrees": {"C–Zn–H": [179]}, "centre's_charge_e": {"intrinsic": 1.08, "Bader": 0.76}, "dipole_moment_D": 0.75, "highest_filled_level_eV": -7.07, "orbital_gap_eV": 6.59, "zero_point_energy_kJ_per_mol": 260.4, "entropy_at_298_K_J_per_mol_K": 332, "strongest_harmonic_infrared_bands_[cm⁻¹,km/mol]": [[472, 46], [685, 50], [1923, 263], [3025, 58], [3094, 60]], "atoms_Å": "Zn 0.000 0.000 0.000; H 0.110 0.055 -1.525; C 2.311 0.346 2.361; C 1.102 -0.521 2.671; C -0.160 -0.074 1.934; H 3.189 0.042 2.934; H 2.109 1.395 2.591; H 2.578 0.291 1.300; H 0.927 -0.508 3.753; H 1.332 -1.562 2.422; H -1.001 -0.729 2.185; H -0.450 0.926 2.279"}}, {"species": "ZnH2", "name": "zinc dihydride", "formula": "H2Zn", "spin": "singlet", "starts_relaxed": {"by the learned potential": 8, "by DFT, until clearly higher": 3}, "in_PBE0-D3(BJ)": {"bonds_to_the_centre": [{"ligand": "H", "count": 2, "distances_Å": {"Zn–H": 1.527}, "bond_order": 0.51, "relaxed_force_constant_N_per_m": 222, "ligand's_intrinsic_charge_e": -0.51}], "angles_degrees": {"H–Zn–H": [180]}, "centre's_charge_e": {"intrinsic": 1.02, "Bader": 0.73}, "dipole_moment_D": 0.0, "highest_filled_level_eV": -8.05, "orbital_gap_eV": 7.32, "zero_point_energy_kJ_per_mol": 31.2, "entropy_at_298_K_J_per_mol_K": 201, "strongest_harmonic_infrared_bands_[cm⁻¹,km/mol]": [[662, 300], [1944, 315]], "atoms_Å": "Zn 0.000 0.000 0.000; H 1.428 -0.131 0.524; H -1.428 0.131 -0.524"}}, {"species": "propene", "name": "propene", "formula": "C3H6", "smiles": "C=CC", "spin": "singlet"}], "run_times": ["search over shapes, conformers and spins, with the learned potential OrbMol-v2, 3 runs (3 to 12 atoms): 14 to 49 s each on 4 vCPUs (AMD EPYC).", "PBE0-D3(BJ) relaxations and vibrations, in the DFT code, 3 runs (3 to 12 atoms): 12 to 122 s each on 4 vCPUs (AMD EPYC).", "single points in four functionals, with PBE0's charges and bond orders, in the DFT code, 4 runs (3 to 12 atoms): 10 to 126 s each on 4 vCPUs (AMD EPYC).", "CCSD(T) in a triple-zeta basis, and MP2 in a quadruple-zeta one, in the DFT code, 2 runs (12 atoms): 47 to 52 s each on 16 vCPUs (AMD EPYC).", "CCSD(T) in a triple-zeta basis, and MP2 in a quadruple-zeta one, in the DFT code (3 atoms): 8 s on 4 vCPUs (AMD EPYC).", "CCSD(T) in a triple-zeta basis, and MP2 in a quadruple-zeta one, in the DFT code (9 atoms): 7 s on 8 vCPUs (AMD EPYC).", "search for the saddle point, with the learned potential OrbMol-v2 (12 atoms): 122 s on 4 vCPUs (Intel Xeon).", "PBE0-D3(BJ) saddle search and vibrations, in the DFT code (12 atoms): 283 s on 4 vCPUs (AMD EPYC)."]}